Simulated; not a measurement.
{"property": "core-level binding energies and their shifts (XPS)", "surface": "bare RuAl(110)", "species": "AlCl3 (aluminium trichloride), adsorbed whole. Its Al is bonded to 1 Al and 2 Ru of the surface; 2 of its Cl are each bonded to 1 Ru of the surface.", "structure_from": "r²SCAN+rVV10 in our DFT code relaxed it, after a search with a learned potential. It's the lowest structure found in which the adsorbate stays whole, but the search also met a lower product of a reaction. In that functional it lies at -2.58 eV from the clean slab and the free adsorbate.", "series": ["Core levels after adsorption of the methylaluminium chlorides on bare RuAl(110), changing the number of Cl", "Core levels after adsorption of compounds of Al on bare RuAl(110), changing the ligands", "Core levels after adsorption of the compounds MCl3 on bare RuAl(110), changing the central atom M", "Core levels after adsorption of AlCl3 on bare silicides and aluminides, changing the compound"], "slab": "The slab was cut from the bulk crystal, with 4 atomic layers. The lowest 2 are held at the bulk's places. Here its cell has 32 Ru, 33 Al and 3 Cl in all, on 1.00 nm², which makes 1.00 of the added species per nm².", "definition": "A binding energy is the energy that takes one electron out of that atom's core shell, with the other electrons relaxed and the nuclei held, as in the main line of an X-ray photoelectron spectrum (XPS). It counts from the Fermi level. For a shift from a gas, the clean face's work function is added. A shift is this line less the other, so that a positive one is a higher binding energy. Its initial-state part is the change in the depth of the shell's Kohn–Sham level without a hole, and its final-state part is the rest, which is negative where the hole is better screened. Satellites, multiplets and vibrations are left out.", "method": "Plane-wave PAW DFT in VASP 6.6.1, in r²SCAN, RPBE and PBEsol, all on that one structure, with a cutoff of 450 eV, real-space projectors, Gaussian smearing of 0.15 eV, a Γ-centred 3×3 mesh, and the Coulomb kernel cut off across the vacuum. The PAW files are Ru, Al_GW and Cl_GW. Each energy is the difference of two self-consistent total energies, with and without the hole (ΔSCF). The hole is spherical and has no spin, and the rest of the core is frozen. The runs have no spin. The electron goes to the Fermi level. Our own classical correction, for a charge and its mirror image with the calculated dipole, takes out the repulsion of the hole's periodic images. Charges are Bader's, from critic2, and count the hole's own. They're only a rough guide to a shift, since a hole makes its atom's basin swell, and the border between two atoms of one element moves easily. So a species' gain of Bader electrons overstates what the hole draws from the slab, most of all where its atom is bonded to the surface. A bond here is a distance within about 0.4 Å of the sum of two covalent radii.", "scale": "The calculation gives only differences, so each functional is made to match one measured line of each element, which no shift depends on: Al 2p3/2 at 72.7 eV from the Fermi level in aluminium (as given by Preobrajenski et al., 2021); Cl 2p3/2 at 207.39 eV in HCl gas (as given by Beach, 1985); Ru 3d5/2 at 280 eV from the Fermi level in ruthenium (as given by the X-Ray Data Booklet).", "known_errors": "Our lab check was on faces of metals, clean and with atoms or small molecules. r²SCAN missed 19 measured shifts of the substrate's own top atoms by 0.07 eV on average, or 20% of their mean size (RPBE by 0.06 eV and PBEsol by 0.06 eV), and by 0.1 at most, and had the right sign in 15 of the 15 of 0.2 eV or more. It missed 34 binding energies by 0.20 eV on average, or 0.05% (RPBE by 0.26 eV and PBEsol by 0.27 eV), and by 0.7 at most. In a change of those from one species or surface to another it missed by 0.29 eV, or 23% of the changes' mean size. That met our own marks. It had no case like this one, with such a species on this sort of substrate, so these values' errors may be larger. The scale of Al and Ru is set in a metallic crystal, and carries over to other materials less well. On such scales r²SCAN's binding energies of gases were off from measurements by -0.1 to +0.1 eV for Sn, -1.2 to -0.3 eV for Ti, -1.1 to -0.3 eV for Cr, +0.3 to +0.4 eV for Fe and +0.2 to +0.9 eV for Co (at most 0.3%), and no other element was tested. A distance between such a line and another element's has that error too, and shifts between like compounds should be surer. On the molecules by which we chose the PAW files, r²SCAN's shifts differed on average from those of all-electron PySCF, whose whole core relaxes, by 0.15 eV for Al (6%; 6 molecules; 0.09 eV in the final-state part alone), 0.09 eV for Cl (3%; 7 molecules; 0.03 eV in the final-state part alone) and 0.34 eV for Ru (5%; 3 molecules; 0.07 eV in the final-state part alone). In tests on Al, Cu or Ru, a line moved by 0.02 eV on average and 0.07 at most with the holes twice as far apart, at the same coverage (6 holes, in PBEsol); by 0.01 eV on average and 0.02 at most with a finer k-mesh (6 holes, in PBEsol); by 0.04 eV on average and 0.14 at most with a cutoff of 600 eV and exact projectors (6 holes, in r²SCAN). At the top of a tall species the holes' distance moved one by 0.11 eV. No thicker slab of a metal was tested. No shift of a surface species from a free molecule was checked against measurements, and such a one also has the error of the face's vacuum level. The lines are for this coverage, and include the field of the species in the other cells. In three PBEsol tests outside metals, a quarter of the coverage moved a line by 0.14 to 0.37 eV, or 14 to 27% of the species' change to the vacuum level. A line also depends on its structure: bonds 0.02 Å shorter moved one molecule's Hf 4f by 0.22 eV.", "substrate": {"about": "Its own lines are of a hole in a supercell of 128 atoms of the bulk crystal, at the slab's calculated lattice. The scales' crystals have lattices of their own, so even a pure metal's line can differ a little from the one that sets its scale.", "binding_energy_eV": {"Ru 3d5/2": {"r²SCAN": 278.67, "RPBE": 278.71, "PBEsol": 278.68}, "Al 2p3/2": {"r²SCAN": 71.62, "RPBE": 71.71, "PBEsol": 71.67}}, "clean_face's_work_function_eV": {"r²SCAN": 4.75, "RPBE": 4.58, "PBEsol": 4.8}, "work_function_with_the_species_in_r²SCAN_eV": 5.1}, "lines": [{"line": "Al 2p3/2", "atom": "Al1", "which_is": "Al in AlCl3, bonded to 3 Cl, and to 2 Ru and Al of the surface", "atoms_like_it_with_itself": 1, "bond_lengths_ang": {"Cl": [2.16, 2.18, 2.19], "surface Ru": [2.6, 2.6], "surface Al": [2.67]}, "height_over_the_clean_face's_outermost_heavy_atom_ang": 2.1, "binding_energy_eV": {"r²SCAN": 73.93, "RPBE": 73.87, "PBEsol": 73.79}, "shifts": [{"from": "the substrate's own line", "eV": {"r²SCAN": 2.31, "RPBE": 2.16, "PBEsol": 2.12}, "initial-state_part_in_r²SCAN_eV": 1.88, "final-state_part_in_r²SCAN_eV": 0.43}, {"from": "free AlCl3's Al bonded to 3 Cl", "eV": {"r²SCAN": -3.97, "RPBE": -3.94, "PBEsol": -3.81}, "initial-state_part_in_r²SCAN_eV": -1.15, "final-state_part_in_r²SCAN_eV": -2.82}], "in_r²SCAN": {"bader_charge_without_and_with_the_hole_e": [2.12, 1.58], "species'_gain_of_bader_electrons_with_the_hole": 1.26, "correction_for_the_hole's_images_already_included_eV": -0.01}}, {"line": "Cl 2p3/2", "atom": "Cl2", "which_is": "Cl in AlCl3, bonded to Al, and to Ru of the surface", "atoms_like_it_with_itself": 2, "bond_lengths_ang": {"Al": [2.19], "surface Ru": [2.6]}, "height_over_the_clean_face's_outermost_heavy_atom_ang": 2.7, "binding_energy_eV": {"r²SCAN": 198.86, "RPBE": 198.89, "PBEsol": 198.92}, "shifts": [{"from": "free AlCl3's Cl bonded to Al", "eV": {"r²SCAN": -2.82, "RPBE": -2.87, "PBEsol": -2.73}, "initial-state_part_in_r²SCAN_eV": 0.04, "final-state_part_in_r²SCAN_eV": -2.86}], "in_r²SCAN": {"bader_charge_without_and_with_the_hole_e": [-0.72, -0.09], "species'_gain_of_bader_electrons_with_the_hole": 0.52, "correction_for_the_hole's_images_already_included_eV": -0.04}}, {"line": "Cl 2p3/2", "atom": "Cl3", "which_is": "Cl in AlCl3, bonded to Al", "atoms_like_it_with_itself": 1, "bond_lengths_ang": {"Al": [2.16]}, "height_over_the_clean_face's_outermost_heavy_atom_ang": 2.9, "binding_energy_eV": {"r²SCAN": 198.53, "RPBE": 198.55, "PBEsol": 198.56}, "shifts": [{"from": "free AlCl3's Cl bonded to Al", "eV": {"r²SCAN": -3.16, "RPBE": -3.21, "PBEsol": -3.08}, "initial-state_part_in_r²SCAN_eV": -0.57, "final-state_part_in_r²SCAN_eV": -2.59}], "in_r²SCAN": {"bader_charge_without_and_with_the_hole_e": [-0.79, -0.07], "species'_gain_of_bader_electrons_with_the_hole": 0.62, "correction_for_the_hole's_images_already_included_eV": -0.06}}, {"line": "Ru 3d5/2", "atom": "Ru4", "which_is": "surface Ru bonded to 6 Al and 4 Ru, and to Cl and Al of the species", "atoms_like_it_with_itself": 2, "bond_lengths_ang": {"Al": [2.57, 2.6, 2.6, 2.61, 2.64, 2.68], "Ru": [2.89, 3.07, 3.08, 3.12], "species Cl": [2.6], "species Al": [2.6]}, "height_over_the_clean_face's_outermost_heavy_atom_ang": 0.1, "binding_energy_eV": {"r²SCAN": 278.81, "RPBE": 278.83, "PBEsol": 278.82}, "shifts": [{"from": "the substrate's own line", "eV": {"r²SCAN": 0.14, "RPBE": 0.12, "PBEsol": 0.13}, "initial-state_part_in_r²SCAN_eV": 0.2, "final-state_part_in_r²SCAN_eV": -0.06}], "in_r²SCAN": {"bader_charge_without_and_with_the_hole_e": [-1.8, -1.55], "correction_for_the_hole's_images_already_included_eV": 0.0}}, {"line": "Al 2p3/2", "atom": "Al5", "which_is": "surface Al bonded to 6 Ru and 4 Al, and to Al of the species", "atoms_like_it_with_itself": 1, "bond_lengths_ang": {"Ru": [2.49, 2.49, 2.59, 2.59, 2.61, 2.61], "Al": [2.83, 2.91, 2.98, 2.99], "species Al": [2.67]}, "height_over_the_clean_face's_outermost_heavy_atom_ang": -0.1, "binding_energy_eV": {"r²SCAN": 71.83, "RPBE": 71.93, "PBEsol": 71.92}, "shifts": [{"from": "the substrate's own line", "eV": {"r²SCAN": 0.21, "RPBE": 0.23, "PBEsol": 0.25}, "initial-state_part_in_r²SCAN_eV": 0.38, "final-state_part_in_r²SCAN_eV": -0.17}], "in_r²SCAN": {"bader_charge_without_and_with_the_hole_e": [1.84, 0.22], "correction_for_the_hole's_images_already_included_eV": 0.0}}], "agreement_of_the_functionals": {"shifts_whose_sign_they_agree_on": 6, "shifts_whose_sign_they_disagree_on": 0, "their_mean_span": "0.11 eV, or 5% of the shifts' mean size"}, "clean_face's_top_atoms'_binding_energies_in_r²SCAN_eV": ["Ru bonded to 6 Al and 4 Ru, 0.0 Å deep: 278.53", "Al bonded to 6 Ru and 4 Al, 0.0 Å deep: 71.71", "Al bonded to 8 Ru and 6 Al, 2.1 Å deep: 71.68", "Ru bonded to 8 Al and 6 Ru, 2.1 Å deep: 278.81"], "structure": {"about": "In Å, with z along the outward normal. The atoms with lines are numbered, and the rest of the species and the slab's nearest atoms follow.", "cell_ang": [[11.907, 0.0, 0.0], [-5.954, 8.42, 0.0], [0.0, 0.0, 20.0]], "atoms": ["Al1 0.00 0.00 0.00", "Cl2 1.85 -1.02 0.57", "Cl3 0.01 2.01 0.80", "Ru4 1.56 -0.63 -1.98", "Al5 0.00 1.45 -2.24", "Cl -1.85 -1.00 0.58", "Ru -1.50 1.45 -4.23", "Ru 1.50 1.45 -4.23", "Al 2.99 1.50 -2.15", "Ru -1.45 3.59 -2.13", "Ru 1.46 3.59 -2.13", "Ru -1.56 -0.62 -1.98", "Al 2.98 -2.79 -2.15", "Al 0.00 -2.70 -2.16", "Al 2.97 -0.64 -4.21", "Al 0.00 -0.64 -4.16", "Ru 4.45 -0.65 -2.14", "Al 0.00 3.56 -4.24", "Al -2.98 1.51 -2.15", "Ru 1.49 -2.74 -4.22", "Al 2.98 5.62 -2.15"]}, "run_times": ["the ground state of a slab in VASP, in PBEsol and then RPBE and then r²SCAN (68 atoms): 640 s on 16 vCPUs (AMD EPYC).", "a core hole of a slab in VASP, in PBEsol and then RPBE and then r²SCAN, 5 runs (68 atoms): 648 to 1,061 s each on 16 vCPUs (AMD EPYC, Intel Xeon)."]}